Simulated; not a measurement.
{"formula": "Ti2Pt2InSb", "space_group": "I-42d", "property": "effective masses", "method": {"name": "r²SCAN without spin–orbit coupling or phonons, as the bare bands' conductivity masses, averaged over each edge's carriers at 300 K", "program": "The DFT code and BoltzTraP2 26.3.1", "known_error": "In our tests against HSE06 with spin–orbit coupling, r²SCAN's mean masses were 8% off for the electrons of 12 semiconductors and 13% off for the holes of nine, which were mostly too light."}, "notes": ["A carrier's mass is the harmonic mean over directions.", "The distance to the next band is the least at one k-point, among the states within 0.1 eV of the edge.", "Spin–orbit coupling on its heavy atoms can change the masses markedly.", "Spin–orbit coupling splits a degenerate valence top, and can make the holes' density-of-states mass lighter.", "The remaining notes are on the crystal's structure and ground state.", "In an intermetallic compound, boride, carbide or silicide of a transition metal, the gap in r²SCAN can be too wide as well as too narrow.", "With spin–orbit coupling a gap in r²SCAN is usually too narrow, so it needn't be nearer the real one than the gap without."], "values": {"electron_mass_mₑ": 1.1, "electron_masses_by_direction_mₑ": {"in the ab plane": 0.89, "along c": 1.7}, "electron_density_of_states_mass_mₑ": 1.5, "effective_density_of_conduction_states_at_300_K_per_cm3": 4.8e+19, "conduction_bottom_at": "Γ", "distance_to_the_next_conduction_band_eV": 0.0, "hole_mass_mₑ": 1.5, "hole_masses_by_direction_mₑ": {"in the ab plane": 1.4, "along c": 1.5}, "hole_density_of_states_mass_mₑ": 4.4, "effective_density_of_valence_states_at_300_K_per_cm3": 2.3e+20, "valence_top_at": "Γ", "distance_to_the_next_valence_band_eV": 0.0}, "structure": {"cell": {"a": 6.185, "c": 12.414}, "sites": [["Ti", "8c", 0, 0, 0.245], ["Pt", "8d", 0.2559, 0.25, 0.125], ["In", "4a", 0, 0, 0], ["Sb", "4b", 0, 0, 0.5]], "relaxed_in": "r²SCAN", "starting_structure": "a calculated one from the Open Quantum Materials Database"}, "ground_state": {"method": "r²SCAN", "program": "dft", "energy_above_hull_meV_per_atom": 0, "magnetic_order": "none"}, "notes_on_the_results": {"notes": ["Two bands meet at the valence top."]}, "run_times": {"this_property": ["r²SCAN single point with band energies (12 atoms, 5×5×5 k-mesh, bands at 30 k-points): 25 s on 4 vCPUs (AMD EPYC).", "r²SCAN single point with band energies, 5 runs (12 atoms, 5×5×5 k-mesh): from 20 s (bands at 223 k-points) to 29 s (bands at 320 k-points) on 16 vCPUs (AMD EPYC), summing to 2.1 min.", "BoltzTraP2, band interpolation and Boltzmann transport (12 atoms, 11 bands, 646 irreducible k-points): 20 s on 4 vCPUs (AMD EPYC).", "Together these used 37 vCPU-minutes."]}}